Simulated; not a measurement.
{"formula": "Ca4AsTe2Cl", "space_group": "P2/m", "property": "electric field gradients and quadrupole couplings", "method": {"name": "r²SCAN+rVV10", "program": "dft", "known_error": "In our tests on 74 crystals, 83 quadrupole couplings of various elements lay typically 10% from the measured ones, and within 25% four times in five, though small ones can be far off."}, "notes": ["The gradients are for atoms at rest. Vzz is the tensor's principal value of largest size. A coupling is the size of eQVzz/h, for the isotope's tabulated quadrupole moment Q (Stone, IAEA, INDC(NDS)-0833, 2021). A site's number counts its element's sites in the structure's order.", "Spin–orbit coupling is left out, which can move the gradients at and beside Te. In our tests it moved some heavy elements' by next to nothing, and Bi's in Bi₂Se₃ by over half.", "The remaining notes are on the crystal's structure and ground state.", "The gap in r²SCAN+rVV10 is typically 20 to 30% too narrow, by our tests.", "With spin–orbit coupling a gap in r²SCAN+rVV10 is usually too narrow, so it needn't be nearer the real one than the gap without."], "caution": "Some of these results are doubtful; see the notes after them.", "structure": {"cell": {"a": 7.45, "b": 4.362, "c": 7.508, "beta": 108.86}, "sites": [["Ca", "2m", 0.2357, 0, 0.7596], ["Ca", "2n", 0.2311, 0.5, 0.2278], ["As", "1a", 0, 0, 0], ["Te", "1f", 0, 0.5, 0.5], ["Te", "1g", 0.5, 0, 0.5], ["Cl", "1e", 0.5, 0.5, 0]], "relaxed_in": "r²SCAN+rVV10", "starting_structure": "a calculated one from the Alexandria database"}, "values": {"sites": {"Ca1": {"Vzz_1e21_V_per_m2": -3.48, "asymmetry": 0.19, "isotope": "43Ca", "quadrupole_coupling_size_MHz": 3.44, "highest_NQR_line_MHz": 0.734}, "Ca2": {"Vzz_1e21_V_per_m2": 2.65, "asymmetry": 0.15, "isotope": "43Ca", "quadrupole_coupling_size_MHz": 2.62, "highest_NQR_line_MHz": 0.56}, "As": {"Vzz_1e21_V_per_m2": 3.53, "asymmetry": 0.67, "isotope": "75As", "quadrupole_coupling_size_MHz": 26.6, "highest_NQR_line_MHz": 14.3}, "Te1": {"Vzz_1e21_V_per_m2": 6.73, "asymmetry": 0.85}, "Te2": {"Vzz_1e21_V_per_m2": 9.48, "asymmetry": 0.28}, "Cl": {"Vzz_1e21_V_per_m2": 1.68, "asymmetry": 0.97, "Vzz_axis": "along b", "isotope": "35Cl", "quadrupole_coupling_size_MHz": 3.32, "highest_NQR_line_MHz": 1.9}}}, "ground_state": {"method": "r²SCAN+rVV10", "program": "dft", "energy_above_hull_meV_per_atom": 47, "magnetic_order": "none"}, "notes_on_the_results": {"notes": ["By Löwdin's projections, Cl's p orbital along the axis of Vzz holds 1.84 electrons, and the two across it 1.85 each on average. These counts move charge from anions to cations, so they compare only between sites with like neighbours, and to about 0.03 electron. In our tests an imbalance of under 0.2 electron followed the gradient poorly.", "Where the asymmetry is near 1, Vzz's sign and axis say little."]}, "run_times": {"this_property": ["r²SCAN+rVV10 single point with electric field gradients (8 atoms, 168 k-points): 21 s on 4 vCPUs (Intel Xeon).", "r²SCAN+rVV10 single point (8 atoms, 168 k-points): 43 s on 4 vCPUs (Intel Xeon).", "Together these used 4.3 vCPU-minutes."]}}